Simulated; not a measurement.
{"formula": "Ba2TiS4", "space_group": "Pnma", "property": "lattice thermal conductivity", "of": {"temperature_K": 600}, "method": {"name": "the phonons' Boltzmann equation with three-phonon, four-phonon and isotope scattering, and wave-like tunnelling between branches, on forces from r²SCAN+rVV10", "program": "The DFT code, phono3py 4.13 and FourPhonon 1.3, with our own scripts for the force constants", "known_error": "In our tests near 300 K, some in PBEsol, crystals that were too anharmonic for this method or had imaginary modes came out at 0.3 to 4 times the measured value."}, "notes": ["An element's sites are numbered in the order in which the structure lists them.", "Wavevectors q are in the reciprocal axes of the conventional cell.", "The remaining notes are on the crystal's structure and ground state.", "The gap in r²SCAN+rVV10 is typically 20 to 30% too narrow, by our tests."], "caution": "Some of these results are doubtful; see the notes after them.", "structure": {"cell": {"a": 9.083, "b": 6.815, "c": 12.329}, "sites": [["Ba", "4c", 0.0246, 0.25, 0.1734], ["Ba", "4c", 0.367, 0.25, 0.9168], ["Ti", "4c", 0.2721, 0.25, 0.5737], ["S", "4c", 0.0187, 0.25, 0.9067], ["S", "4c", 0.1927, 0.25, 0.4009], ["S", "8d", 0.1672, 0.5096, 0.6503]], "relaxed_in": "r²SCAN+rVV10", "starting_structure": "a measured one from the Crystallography Open Database"}, "values": {"conductivity_W_per_m_K": null}, "ground_state": {"method": "r²SCAN+rVV10", "program": "dft", "energy_above_hull_meV_per_atom": 0, "magnetic_order": "none"}, "notes_on_the_results": {"notes": ["The conductivity isn't settled, since at 600 K the calculated widths of its phonons are on average 16.8% of their frequencies, counting none as over 100%, and we trust this perturbation theory only up to 8%. Without four-phonon scattering, whose calculated rates are unsure once they are so high, the mean width would be 10.9%. The fitted force constants give no imaginary phonon.", "The solution itself came to 0.39 W/(m K), as a mean over directions. That and the figures below may be far off, and count as no values. In our tests, crystals that were too anharmonic mostly came out at 0.4 to 0.9 times their measured conductivities, but CuI at 4 times. The force constants were fitted to the forces in 50 randomly displaced supercells, with Born charges found by perturbation theory with r²SCAN.", "By direction, the solution came to 0.41 W/(m K) along a, 0.41 along b and 0.35 along c.", "The heat capacity is 1.48 MJ/(m³ K). In displacements as large as classical thermal motion's, the cubic forces are 25% of the harmonic ones. The strongest bonds set that figure, which says little of a loosely held atom. Over all the modes, most of which carry little heat, the phonons' widths are on average 16.8% of their frequencies, and would be 10.9% without four-phonon scattering. Four-phonon collisions make 26% of the scattering of those that carry the heat.", "Half of the heat is carried by phonons below 33 cm⁻¹, and nine tenths below 190, in a spectrum that reaches 503 and whose widest gap runs from 225 to 401. Half is carried by free paths of over 1.7 nm, in modes that hold 0.77% of the heat capacity. Half is carried by phonons that are faster than 1.8 km/s, and half by those that live longer than 0.98 ps. These medians follow whichever modes still carry the heat, so more scattering can raise them.", "By frequency, in steps of 25 cm⁻¹ from zero, the shares of the heat are 40, 23, 9, 6, 3, 4, 3, 4 and 4%, with 5% above 225. By branch, counted from the lowest at each wavevector, the first 6 carry 12, 29, 10, 1, 4 and 3%, and the other 78 together 40%.", "These are the 8 modes with the largest shares of the heat on this mesh of 175 wavevectors, each with its number of equivalent wavevectors, its frequency, speed and lifetime, and their joint share: branch 2 at q = (0, 0, 1/5), ×2, 12 cm⁻¹, 2.1 km/s, 27 ps, 7.6%; branch 3 at q = (0, 0, 1/5), ×2, 19 cm⁻¹, 3.2 km/s, 8.4 ps, 5.5%; branch 2 at q = (0, 1/7, 1/5), ×4, 20 cm⁻¹, 2.2 km/s, 6.1 ps, 4.2%; branch 1 at q = (1/5, 0, 0), ×2, 16 cm⁻¹, 2.1 km/s, 9.9 ps, 4.2%; branch 2 at q = (1/5, 0, 1/5), ×4, 20 cm⁻¹, 1.9 km/s, 5.8 ps, 3.3%; branch 2 at q = (1/5, 0, 0), ×2, 17 cm⁻¹, 2.2 km/s, 6.7 ps, 3.3%; branch 2 at q = (0, 1/7, 0), ×2, 17 cm⁻¹, 2.4 km/s, 6.0 ps, 3.0%; branch 2 at q = (1/5, 1/7, 1/5), ×8, 26 cm⁻¹, 2.1 km/s, 1.6 ps, 1.9%. The modes nearest Γ also stand for the longer waves that the mesh misses, so their shares, and those of the lowest frequencies, depend on the mesh. The four-phonon rates are sampled at random, so the lifetime and share of a mode that is scattered mostly that way can be far off.", "It would be 15% higher without four-phonon scattering, the same with one isotope of each element, and the same by relaxation times, which treat every collision as resisting the flow. Tunnelling between modes gives 65% of it, or 0.26 W/(m K), which is left out of the shares of the heat above. Our own correction for the longest sound waves, which phono3py's mesh samples poorly, gives 5% of the conductivity. In grains of 100 nm, whose walls scatter every phonon, it is 0.38 W/(m K), or 97% as much. Of the heat in those grains, tunnelling aside, half is carried below 39 cm⁻¹ and nine tenths below 196, and the lowest three branches carry 48%. With the bulk crystal's tunnelling, the conductivity within such a grain is 0.40 W/(m K) along a, 0.40 along b and 0.33 along c. Tunnelling isn't calculated again for the mean values without four-phonon scattering, with one isotope of each element and in grains, but is held at 0.26 W/(m K).", "By the fitted force constants, the lowest optical mode at Γ is 33 cm⁻¹, with 69% of its kinetic energy on Ba (55% on Ba2 and 14% on Ba1) and 27% on S (15% on S3); and the lowest mode of the waves that double the cell, at q = (0, 0, 1/2), is 21 cm⁻¹, moving the atoms mostly along b, with 61% of its kinetic energy on Ba (35% on Ba2 and 27% on Ba1) and 29% on S (16% on S3). Under 40 cm⁻¹ the fit can be off by tens of cm⁻¹, and can hide a weak instability.", "At 600 K its phonons are strongly damped. Heat then also shifts their frequencies, which is left out, and can change the value by a third or more.", "A separate calculation of its harmonic spectrum, by frozen waves, found no imaginary mode at its own wavevectors.", "The remaining notes are on the crystal's structure and ground state.", "Learned potentials relaxed some other structures of this formula and put them higher, and DFT didn't calculate them, so one may still be lower."]}, "run_times": {"this_property": ["Drawing of randomly displaced supercells: 2 s on 4 vCPUs (Intel Xeon).", "r²SCAN+rVV10 single point, 54 runs: from 16 s (84 atoms, 4 k-points) to 1.9 min (140 atoms, 2×2×2 k-mesh) on 16 vCPUs (AMD EPYC), summing to 30 min.", "r²SCAN DFPT permittivity and Born charges with their ground state (28 atoms, 24 k-points, further k-points of its own for the field's response): 65 s on 16 vCPUs (AMD EPYC).", "phono3py and FourPhonon, phonon Boltzmann transport with three-phonon scattering and randomly sampled four-phonon processes, after a fit of force constants to given forces (28 atoms, 175 three-phonon q-points): 5.4 min on 16 vCPUs (AMD EPYC).", "Together these used 9.8 vCPU-hours."]}}